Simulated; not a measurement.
{"formula": "Sb2AsTe", "space_group": "R-3m", "property": "optical response and colour of a metal", "method": {"name": "r²SCAN+rVV10", "program": "dft", "known_error": "In our tests on 21 metals, its reflectance near 633 nm missed the measured one by 4 percentage points in the median, but by 19 to 28 in copper, TiN and AuAl₂, and in an earlier test by 38 in VN."}, "notes": ["The spectrum is that of independent particles, without local fields or spin–orbit coupling. The free electrons' damping isn't calculated, but taken as 0.1 eV. The transitions between bands are smeared by 0.1 eV, and their lifetimes, which would smooth peaks and dips, are left out.", "A reflectance is a flat surface's at normal incidence, and the colour is that of its mirror reflection in daylight. They and ε are means over polarisations. The film is free-standing and has that mean ε, and the sunlight is AM1.5G. The sphere is far smaller than the wavelength, and a value for a range is a mean over photon energy.", "The lowest plasmon is taken as the first energy at which ε₁ rises through zero with an ε₂ under 2, or under 5 if that zero is sharp. The strongest peak of energy loss can lie far higher."], "structure": {"cell": {"a": 4.245, "c": 21.021}, "sites": [["Sb", "6c", 0, 0, 0.2587], ["As", "3a", 0, 0, 0], ["Te", "3b", 0, 0, 0.5]], "relaxed_in": "r²SCAN+rVV10", "starting_structure": "a calculated one from the Alexandria database"}, "values": {"unscreened_plasma_energy_of_free_electrons_eV": 9.5, "polarisation_of_plasmon_and_onset": "none, as they are those of the mean ε", "lowest_plasmon_eV": 5.72, "interband_onset_eV": null, "reflectance_percent": {"450 nm": 90, "550 nm": 90, "633 nm": 90, "650 nm": 90}, "permittivity_at_633_nm": {"ε1": -37, "ε2": 13}, "interband_ε2": {"0.5 eV": 103, "0.75 eV": 86, "1 eV": 59, "1.25 eV": 33, "1.5 eV": 21, "2 eV": 11, "3 eV": 3.4, "5 eV": 1.3}, "plasmonic_quality_−ε1/ε2_at_633_nm": 2.9, "colour_CIELAB": {"L*": 96, "a*": 0, "b*": 0, "C*": 0}, "sunlight_absorbed_by_an_opaque_piece_percent": 9, "daylight_through_a_10_nm_film_percent": 18, "width_of_hyperbolic_range_eV": 0.0, "absorption_of_a_small_sphere_in_water_um2_per_um3": {"400 to 700 nm": 4.3, "700 to 1350 nm": 0.82}, "mean_interband_ε2_from_800_to_2500_nm": 59}, "ground_state": {"method": "r²SCAN+rVV10", "program": "dft", "energy_above_hull_meV_per_atom": 106, "magnetic_order": "none"}, "notes_on_the_results": {"notes": ["The DFT code found the electrons' ground state again for the spectrum, with its own PAW datasets, at the structure that an earlier build had relaxed. The spectrum's ε₁ includes, at each photon energy, the part from the empty bands above those that are summed, and from the atoms' cores where their datasets allow that.", "With the transitions between bands, the lowest plasmon lies at 5.72 eV, where the mean ε₁ rises through zero and ε₂, with the free electrons' part, is 2.1. With such a loss a zero counts only if its width is under a fifth of its energy, and this one's width is 1.11 eV. By axis, the lowest plasmons are: 5.70 eV across c and none under 8 eV (a zero at 5.76 eV is too damped) along c.", "Up to 8 eV, the mean ε₂ of the transitions between bands has a local peak of 8.0 at 6.9 eV. It is already over 1 at 0.3 eV, the lowest energy that is looked at, so no onset is given. A clear window, in which it stays under 1 just above the plasmon, is looked for only where the plasmon lies under 5 eV.", "Between 0.5 and 5 eV, a small sphere of it in water absorbs with its most prominent peak at 4.77 eV, where its cross-section for each volume is 355 μm² per μm³ and ε is −3.7 + 1.4i for the polarisation that absorbs most. The sphere's plasmon needs ε₁ near −3.5 and a small ε₂."]}, "run_times": {"this_property": ["r²SCAN+rVV10 single point with independent-particle optics (4 atoms, 500 k-points, 33 empty bands, k·p interpolation between the k-points): 17 s on 16 vCPUs (Intel Xeon)."]}}